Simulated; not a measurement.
{"formula": "Y3Co2Si3", "space_group": "Cmcm", "property": "Bader charges", "method": {"name": "r²SCAN, with Bader's analysis of the density", "program": "our DFT code", "known_error": "In our tests on over 100 crystals, our DFT code's and VASP's mean charges of an element differed by 0.01 e in the median, and by about 0.3 e at most, in perchlorates, where our DFT code's match a calculation with all the electrons."}, "notes": ["Sites are numbered by element in the order of the structure's list, and are given only where an element's atoms differ by 0.05 e or more.", "A Bader charge is not an oxidation state: in a salt it's usually smaller, and in an alloy it also counts how the atoms share the space.", "Our own script averages the atoms' charges, and gives any maximum of the density on a bond between two like atoms of a non-metal or metalloid to those atoms.", "Electrons between the atoms, as in an electride, count as an atom's unless the density has a maximum there.", "The remaining notes are on the crystal's structure and ground state.", "r²SCAN puts the magnetic metals Cr, Fe and Co too low in energy beside many of their compounds, so one that has been made can seem unstable, most of all where that element is among its competing phases.", "r²SCAN can give a metal moments that are too large, or that the real one lacks, and can choose the wrong order."], "caution": "The crystal's structure or ground state is in some doubt; see the notes after the results.", "values": {"mean_charges_e": {"Y": 1.6, "Co": -0.7, "Si": -1.14}, "charges_of_unlike_sites_e": {"Si1": -1.74, "Si2": -0.84}, "mean_basin_volumes_Å3": {"Y": 15.5, "Co": 16.6, "Si": 22.2}}, "structure": {"cell": {"a": 4.12, "b": 10.338, "c": 13.718}, "sites": [["Y", "4c", 0, 0.1331, 0.25], ["Y", "8f", 0, 0.4164, 0.1109], ["Co", "8f", 0, 0.2886, 0.5829], ["Si", "4c", 0, 0.8273, 0.25], ["Si", "8f", 0, 0.1218, 0.0396]], "relaxed_in": "r²SCAN", "starting_structure": "a calculated one from the Materials Project"}, "ground_state": {"method": "r²SCAN", "program": "our DFT code", "energy_above_hull_meV_per_atom": 22, "magnetic_order": "antiferromagnetic", "kind_of_order_is_decided_in_this_method": false}, "notes_on_the_results": {"notes": ["The remaining notes are on the crystal's structure and ground state.", "The magnetic order is undecided, since the lowest states are too close to rank with confidence."]}, "run_times": {"this_property": ["Our DFT code, r²SCAN single point with Bader charges (32 atoms, 144 k-points, spin-polarised): 88 s on 16 vCPUs (AMD EPYC)."]}}